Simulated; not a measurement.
{"material": "amorphous Al₅₅Si₄₅ oxynitride with 6% N", "nominal_atomic_percent": {"Al": 20.56, "N": 3.76, "O": 58.86, "Si": 16.82}, "how_its_cells_were_made": "The learned potential PET-MAD-S 1.6 cooled 6 melts of about 101 atoms (starting temperature 3600 to 4200 K) at 80 to 92 K/ps, with its pressure corrected to DFT's, to 45% of their starting temperature, and then to 300 K in a few ps. VASP, in r²SCAN+rVV10 without spin, then relaxed each glass's atoms and volume at 0 K. Springs kept the hot anions from pairing. So fast a quench leaves more disorder than a real glass has, and the composition may really crystallise or unmix.", "cell": "Number 2 of 6. One cell's values scatter about the glass's.", "atoms_in_the_cell": {"Al": 22, "N": 4, "O": 61, "Si": 17}, "structure": {"method": "A learned potential's quench, last relaxed in r²SCAN+rVV10 by our DFT code.", "cubic_cell_side_angstrom": 10.964, "positions_angstrom": {"Al": [[2.86, 1.74, 5.8], [9.22, 9.92, 9.45], [6.83, 9.76, 10.83], [8.3, 3.06, 7.64], [8.1, 7.56, 8.74], [3.17, 1.94, 2.73], [1.85, 4.1, 10.53], [5.92, 8.2, 4.69], [5.21, 2.79, 7.56], [0.01, 2.07, 1.01], [1.38, 10.13, 5.97], [7.88, 3.04, 1.08], [0.5, 6.86, 2.18], [7.68, 5.97, 6.27], [7.05, 5.39, 3.6], [6.88, 1.0, 5.88], [3.02, 7.6, 4.55], [10.89, 8.0, 4.67], [8.44, 0.14, 1.68], [10.21, 5.0, 4.2], [5.47, 1.09, 0.95], [3.96, 4.45, 4.91]], "N": [[8.66, 4.57, 0.51], [0.3, 5.14, 2.75], [10.33, 8.43, 9.3], [8.48, 7.12, 10.54]], "O": [[2.95, 10.9, 6.3], [9.77, 2.24, 6.84], [6.53, 6.6, 5.03], [5.59, 4.32, 4.17], [0.97, 9.67, 7.54], [0.89, 0.76, 0.32], [4.33, 8.68, 5.5], [9.03, 10.57, 3.22], [7.24, 9.25, 4.71], [6.68, 10.85, 1.53], [0.78, 7.04, 7.51], [2.9, 3.83, 3.56], [7.8, 4.36, 6.72], [7.12, 6.4, 1.97], [4.16, 3.02, 6.04], [9.62, 0.09, 8.21], [2.25, 5.41, 9.53], [2.74, 1.21, 4.18], [9.01, 3.26, 9.19], [2.93, 10.94, 9.79], [5.35, 4.32, 8.32], [8.64, 10.3, 0.11], [4.44, 1.44, 8.28], [2.42, 4.84, 1.25], [8.5, 0.21, 5.81], [6.02, 8.32, 0.54], [1.36, 2.6, 2.12], [3.18, 7.21, 0.27], [10.34, 5.63, 9.53], [4.42, 6.74, 8.95], [5.21, 8.12, 3.11], [9.08, 6.77, 7.21], [3.52, 1.01, 1.16], [8.56, 5.43, 4.44], [1.54, 2.54, 6.63], [5.5, 0.02, 5.87], [6.89, 1.92, 4.45], [0.13, 3.53, 10.85], [6.3, 5.6, 10.44], [0.33, 7.04, 0.5], [6.52, 2.33, 0.37], [4.99, 2.17, 2.63], [1.61, 8.64, 4.97], [5.49, 10.91, 10.29], [4.74, 6.05, 1.85], [9.24, 1.81, 1.38], [3.44, 6.06, 5.15], [2.37, 7.07, 2.76], [2.2, 8.14, 9.2], [6.87, 2.02, 7.32], [10.52, 7.93, 3.04], [2.59, 2.59, 10.32], [10.79, 3.47, 4.78], [4.56, 9.77, 8.03], [9.77, 9.04, 5.42], [10.8, 4.54, 7.18], [0.14, 0.36, 5.73], [10.83, 6.32, 5.32], [7.28, 3.72, 2.64], [6.79, 6.57, 7.98], [7.58, 9.23, 9.09]], "Si": [[0.83, 8.39, 8.42], [4.36, 10.06, 6.45], [10.16, 7.09, 10.36], [7.65, 5.9, 0.34], [2.99, 6.83, 9.66], [9.73, 4.27, 10.19], [2.42, 1.07, 10.84], [3.19, 6.3, 1.55], [4.39, 0.05, 9.08], [9.87, 0.57, 6.73], [1.58, 4.15, 2.63], [10.59, 6.12, 6.95], [5.73, 7.39, 1.78], [0.12, 3.18, 6.31], [5.7, 5.75, 8.92], [6.14, 2.91, 3.49], [8.67, 9.91, 4.63]]}}, "density": {"method": "The volume that VASP's r²SCAN+rVV10 gave after the learned potential's quench.", "known_error": "It was 4% from the measured density (root mean square) in 45 oxide glasses and dense films.", "g_per_cm3": 2.65}, "thermal_conductivity": {"method": "Calculated by the harmonic theory of Allen and Feldman, in r²SCAN+rVV10 without spin, by our plane-wave PAW DFT code. That relaxed the cell's atoms again at its volume, to 0.003 eV/Å, and found its force constants by perturbation theory, at 500 eV and Γ. They were interpolated to 4×4×4 wavevectors, with the long-ranged forces of the Born charges. A mode's diffusivity sums its couplings to the others by the heat flux, and we gave that sum's delta function a Gaussian's standard deviation of 1.4 meV, which is four spacings of the lower half of the modes. The modes have Bose–Einstein statistics, and the structure is frozen at every temperature. Anharmonicity, the long free paths of sound waves, any electrons' heat and a film's interfaces are left out.", "known_error": "It usually reads low, and it failed its check on films. For about 55 bulk oxide glasses at room temperature, it gave a median 0.8 of the measured value, and 0.65 to 1.1 for eight in ten. About a quarter of those were measured as diffusivities, which we multiplied by our own heat capacities. For 19 oxide and nitride films the median was 0.8 too, but that range was 0.5 to 1.6, and it predicted the changes between one laboratory's films no better than assuming none. In–Zn and In–Ga–Zn oxides read 0.45 to 0.75, and no oxide of Hf or Zr could be checked. Other temperatures are nearly unchecked, and the cold values can be much lower still, as Si₃N₄'s was at 100 K.", "cautions": ["Some of these results are doubtful; see the notes after them."], "at_300_k_w_per_m_k": 1.07, "along_x_y_and_z_at_300_k_w_per_m_k": [1.17, 0.983, 1.07], "by_temperature_w_per_m_k": {"100 K": 0.486, "150 K": 0.712, "200 K": 0.873, "250 K": 0.989, "300 K": 1.07, "400 K": 1.19, "500 K": 1.25, "600 K": 1.3}, "notes_on_the_results": {"cautions": ["In this cell, some interpolated modes away from Γ are imaginary, and are left out.", "In this cell, halving or doubling the Gaussian changes the value at 100 K by 16%."]}}, "dielectric_response": {"method": "Perturbation theory in r²SCAN+rVV10 by our DFT code, on a shifted 2×2×2 mesh, with the ions' part from the harmonic modes at Γ. One soft mode can dominate that part in a cell.", "known_error": "These weren't themselves checked against measurements. In 356 oxide cells both constants were a median 2% above those of a method in VASP, whose static constant erred by about 25% against measured oxides. That one was 1.6 to 1.8 times too high for five of nine films with much La or Zr, and only 0.4 to 0.6 of the four highest measured constants, those of Nb₂O₅, SrTa₂O₆, LaLuO₃ and a bismuth borate.", "electronic_dielectric_constant": 2.54, "static_dielectric_constant": 6.27, "mean_born_charges_e": {"Al": 2.71, "N": -1.98, "O": -1.72, "Si": 3.12}}, "run_times": ["r²SCAN+rVV10 relaxation, perturbation theory with a field and Allen–Feldman sums in our DFT code (104 atoms): 387 s on 16 vCPUs (AMD EPYC)."]}